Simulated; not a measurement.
{"formula": "CaAgP", "space_group": "P-62m", "property": "surface energy and work function", "of": {"face": "(1 1 -2 0)", "terminations": ["half a plane of Ag, with 2 Ag at 0.86 Å beneath it as cut", "half a plane of Ag, with 2 Ca at 0.32 Å beneath it as cut"]}, "method": {"name": "r²SCAN on a slab", "program": "dft", "known_error": "In our r²SCAN tests, work functions were 0.2 eV too low on average and up to 0.7 (37 faces of 16 crystals), and five elements' mean surface energies within 21% of measurement; compounds' are untested."}, "notes": ["The surface stress is rough: in our test on one face of a metal, it went from 0.8 to 1.9 N/m with the mesh and the thickness.", "The cut leaves half of one plane on each side, and a face that ends in a whole plane can have very different values.", "The cut breaks 21.6 Ca–Ag (3.16 to 3.28 Å), 9.8 Ca–P (2.90 to 2.98 Å), 7.9 Ag–P (2.68 to 2.74 Å) and 2.0 Ag–Ag (3.07 Å) bonds per nm², for the two new faces together.", "The slab's two sides differ, so its energy and stress are their means, and any pair of numbers is in the order of the terminations.", "The slab is bare and stoichiometric. A learned potential (PET-OMat) chose its cut and starting positions, from which r²SCAN relaxed it, with its middle held. A reconstruction may have been missed, and no other thickness was tried."], "caution": "The crystal's structure or ground state is in some doubt; see the notes after the results.", "values": {"mean_surface_energy_J_per_m2": 1.12, "work_function_eV": [4.57, 2.6], "mean_tensile_surface_stress_averaged_over_directions_N_per_m": 0.8, "outer_atoms_move_out_from_slab_middle_A": [{"Ag": -0.34}, {"Ag": 0.06}]}, "structure": {"cell": {"a": 7.031, "c": 4.184}, "sites": [["Ca", "3f", 0.4119, 0, 0], ["Ag", "3g", 0.7482, 0, 0.5], ["P", "1a", 0, 0, 0], ["P", "2d", "1/3", "2/3", 0.5]], "relaxed_in": "r²SCAN", "starting_structure": "a measured one from the Crystallography Open Database", "slab": {"atoms": 54, "thickness_A": 10.5, "surface_cell": {"a": 8.37, "b": 12.18, "gamma": 90.0}}}, "ground_state": {"method": "r²SCAN", "program": "dft", "energy_above_hull_meV_per_atom": 0, "magnetic_order": "none"}, "notes_on_the_results": {"notes": ["Another cut of this face gives 1.13 J/m², as the mean of its two sides.", "The remaining notes are on the crystal's structure and ground state.", "The ground state's bands, in r²SCAN, touch or overlap only slightly, and that functional can close a real gap."]}, "run_times": {"this_property": ["The learned potential PET-OMat, first guess at the structure, which DFT may not use (9 atoms): 9 s on 4 vCPUs (AMD EPYC).", "The learned potential PET-OMat, screening and relaxations of candidate slabs, 3 runs (at most 128 atoms): from 57 s (1 face) to 4.8 min (11 faces) on 16 vCPUs (AMD EPYC), summing to 6.9 min.", "r²SCAN relaxation in a fixed cell, 5 runs (cell with vacuum): from 37 s (27 atoms, 27 k-points, 5 steps) to 2.8 min (54 atoms, 15 k-points, 7 steps) on 16 vCPUs, summing to 7.3 min.", "r²SCAN single point, 7 runs: from 74 s (27 atoms, 65 k-points, cell with vacuum) to 3.4 min (54 atoms, 56 k-points, cell with vacuum) on 16 vCPUs (Intel Xeon), summing to 13 min.", "r²SCAN single point, 3 runs (9 atoms): from 2.8 min (1,144 k-points) to 2.9 min (1,235 k-points) on 4 vCPUs (Intel Xeon), summing to 8.5 min.", "r²SCAN single point with band energies (36 atoms, 49 k-points, bands at 13 k-points, cell with vacuum): 3.0 min on 16 vCPUs (Intel Xeon).", "Together these used 8.6 vCPU-hours.", "These runs were for 5 cuts of its faces together."]}}